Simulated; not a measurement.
{"property": "core-level binding energies and their shifts (XPS)", "surface": "hydroxylated α-Al₂O₃(0001), with 15.3 bridging OH per nm²", "species": "Hacac (acetylacetone (enol)), adsorbed whole. No atom of it is within bonding distance of the surface. It accepts 2 hydrogen bonds.", "structure_from": "r²SCAN+rVV10 in our DFT code relaxed it, after a search with a learned potential. It's the lowest structure found in which the adsorbate stays whole, and its reactions, which may lead lower, weren't searched for. In that functional it lies at -0.84 eV from the clean slab and the free adsorbate.", "series": ["Core levels after adsorption of the β-diketones on hydroxylated α-Al₂O₃(0001), with 15.3 bridging OH per nm², changing the end groups", "Core levels after adsorption of Hacac on hydroxylated crystalline oxides, changing the oxide", "Core levels after adsorption of Hacac on hydroxylated Al₂O₃, changing its form and face", "Core levels after adsorption of Hacac on the metals, nitrides and oxides that meet in selective deposition, changing the surface", "Core levels after adsorption of Hacac on α-Al₂O₃(0001), changing how the surface is ended"], "slab": "The slab was cut from the bulk crystal, with 4 Al–O₃–Al layers, of which the lowest is held. Each outer Al was replaced by three H. Its back is bare and relaxed. Here its cell has 49 Al, 86 O, 29 H and 5 C in all, on 1.37 nm², which makes 0.73 of the added species per nm².", "definition": "A binding energy is the energy that takes one electron out of that atom's core shell, with the other electrons relaxed and the nuclei held, as in the main line of an X-ray photoelectron spectrum (XPS). It counts from the clean face's vacuum level, with the substrate's own lines held where they are on the clean face, as spectra are aligned in practice. A measured spectrum counts from the sample's Fermi level, and so lies several eV lower, so it's the distances between the lines here, the substrate's included, that compare with one. A shift is this line less the other, so that a positive one is a higher binding energy. Its initial-state part is the change in the depth of the shell's Kohn–Sham level without a hole, and its final-state part is the rest, which is negative where the hole is better screened. Satellites, multiplets and vibrations are left out.", "method": "Plane-wave PAW DFT in VASP 6.6.1, in r²SCAN, HSE06 and PBEsol, all on that one structure, with a cutoff of 450 eV, real-space projectors, Gaussian smearing of 0.05 eV, the Γ point, and the Coulomb kernel cut off across the vacuum. The PAW files are Al_GW, O, H and C. Each energy is the difference of two self-consistent total energies, with and without the hole (ΔSCF). The hole is spherical and has no spin, and the rest of the core is frozen. The runs have no spin. The electron leaves the slab. Our own classical correction turns the thin slab, with a hole in every cell, into a thick solid with one hole. It treats the hole as a charge in a layered dielectric (after Komsa and Pasquarello, Phys. Rev. Lett. 110, 095505, 2013), whose permittivity is the slab's own answer to a field in r²SCAN. With a hole the bands' fillings are held, with few or no empty bands, so VASP's warnings of too few bands and of their order are expected. The energy is minimised until a step gains under 3 meV, or for at most 16 steps (twice, if those still gain over 30), in PBEsol from the ground state's orbitals, and then in each other functional from the last one's. That aims at the state which grows out of the ground state, though where the hole pulls an empty level down, electrons can drift into it. Charges are Bader's, from critic2, and count the hole's own. They're only a rough guide to a shift, since a hole makes its atom's basin swell, and the border between two atoms of one element moves easily. So a species' gain of Bader electrons overstates what the hole draws from the slab, most of all where its atom is bonded to the surface. A bond here is a distance within about 0.4 Å of the sum of two covalent radii.", "scale": "The calculation gives only differences, so each functional is made to match one measured line of each element, which no shift depends on: O 1s at 539.9 eV in H2O gas (as given by Ozaki et al., 2016); C 1s at 290.84 eV in CH4 gas (as given by Wang and Chong, 2025); Al 2p3/2 at 72.7 eV from the Fermi level in aluminium (as given by Preobrajenski et al., 2021), with HSE06 made to match r²SCAN on AlCl3 gas instead. ", "known_errors": "Our lab check was on OH, water and small molecules on oxides, half of them on TiO₂. r²SCAN missed 14 measured shifts between two lines of one element in one sample by 0.30 eV on average, or 11% of their mean size (HSE06 by 0.31 eV and PBEsol by 0.29 eV), and by 1.1 at most, and had the right sign in 14 of the 14 of 0.2 eV or more. It missed 4 distances between lines of unlike elements by 0.34 eV on average, or 0.16% (HSE06 by 0.26 eV and PBEsol by 0.53 eV), and by 0.5 at most. That met our own marks. The scale of Al is set in a metallic crystal, and carries over to other materials less well. On such scales r²SCAN's binding energies of gases were off from measurements by -0.1 to +0.1 eV for Sn, -1.2 to -0.3 eV for Ti, -1.1 to -0.3 eV for Cr, +0.3 to +0.4 eV for Fe and +0.2 to +0.9 eV for Co (at most 0.3%), and no other element was tested. A distance between such a line and another element's has that error too, and shifts between like compounds should be surer. On the molecules by which we chose the PAW files, r²SCAN's shifts differed on average from those of all-electron PySCF, whose whole core relaxes, by 0.03 eV for O (2%; 8 molecules; 0.05 eV in the final-state part alone), 0.05 eV for C (1%; 10 molecules; 0.03 eV in the final-state part alone) and 0.15 eV for Al (6%; 6 molecules; 0.09 eV in the final-state part alone). In tests on a few insulators and semiconductors, a line moved by 0.03 eV on average and 0.16 at most with the holes twice as far apart, at the same coverage (21 holes, in PBEsol); by 0.03 eV on average and 0.10 at most with a thicker slab (9 holes, in PBEsol); by 0.01 eV on average and 0.08 at most with a finer k-mesh (15 holes, in PBEsol); by 0.03 eV on average and 0.13 at most with a cutoff of 600 eV and exact projectors (9 holes, in r²SCAN). Between our thin slabs of one compound, the distance of the substrate's own lines from each other varies by up to about 0.4 eV (0.7 in SrTiO₃). No shift of a surface species from a free molecule was checked against measurements, and such a one also has the error of the face's vacuum level. The lines are for this coverage, and include the field of the species in the other cells. In three PBEsol tests outside metals, a quarter of the coverage moved a line by 0.14 to 0.37 eV, or 14 to 27% of the species' change to the vacuum level. A line also depends on its structure: bonds 0.02 Å shorter moved one molecule's Hf 4f by 0.22 eV.", "substrate": {"about": "Its own lines are of a hole on one atom near the clean slab's middle, which is only 4 Å under its outermost atoms, moved by their initial-state shifts to the mean of that element's atoms there.", "binding_energy_eV": {"Al 2p3/2": {"r²SCAN": 77.52, "HSE06": 77.42, "PBEsol": 77.28}, "O 1s": {"r²SCAN": 534.24, "HSE06": 534.16, "PBEsol": 534.34}}, "standard_deviation_of_those_atoms'_levels_in_r²SCAN_eV": {"Al": 0.13, "O": 0.04}, "electronic_permittivity_in_the_slab's_middle_in_r²SCAN": 3.1, "change_of_the_vacuum_level_from_the_clean_face's_in_r²SCAN_eV": -0.04}, "lines": [{"line": "O 1s", "atom": "O1", "which_is": "O in Hacac (which has no bond to the surface), bonded to C", "atoms_like_it_with_itself": 1, "bond_lengths_ang": {"C": [1.26]}, "hydrogen_bonds": ["accepted from O, 2.02 Å from the H", "accepted from O, 1.50 Å from the H"], "height_over_the_clean_face's_outermost_heavy_atom_ang": 2.7, "doubt": "Its energy was slow to settle, probably as electrons drifted into a level that the hole pulls down. So every functional's value may include some or all of that transfer, and a measured line may be split, or lie higher. ", "binding_energy_eV": {"r²SCAN": 536.44, "HSE06": 536.43, "PBEsol": 536.49}, "shifts": [{"from": "the substrate's own line", "eV": {"r²SCAN": 2.2, "HSE06": 2.28, "PBEsol": 2.15}, "initial-state_part_in_r²SCAN_eV": 2.06, "final-state_part_in_r²SCAN_eV": 0.14}, {"from": "free Hacac's O bonded to C", "eV": {"r²SCAN": -0.78, "HSE06": -0.75, "PBEsol": -0.84}, "initial-state_part_in_r²SCAN_eV": 0.15, "final-state_part_in_r²SCAN_eV": -0.93}], "in_r²SCAN": {"bader_charge_without_and_with_the_hole_e": [-1.21, -0.72], "species'_gain_of_bader_electrons_with_the_hole": 0.14, "correction_for_the_hole's_images_already_included_eV": 2.56}}, {"line": "C 1s", "atom": "C2", "which_is": "C in Hacac (which has no bond to the surface), bonded to O and 2 C", "atoms_like_it_with_itself": 2, "bond_lengths_ang": {"O": [1.26], "C": [1.43, 1.49]}, "height_over_the_clean_face's_outermost_heavy_atom_ang": 2.9, "rerun": "So r²SCAN and HSE06 were run again from r²SCAN's own ground state, which stops sooner, with less of that transfer, and those are the values here. Where a transfer is real, the first value may be the better one. PBEsol's correction for the images takes the new dipole too. At first r²SCAN gave 291.63 eV.", "doubt": "Its energy was slow to settle, probably as electrons drifted into a level that the hole pulls down. So every functional's value may include some or all of that transfer, and a measured line may be split, or lie higher. ", "binding_energy_eV": {"r²SCAN": 291.96, "HSE06": 292.22, "PBEsol": 291.83}, "shifts": [{"from": "free Hacac's C bonded to O and 2 C (the mean of 2 such atoms, at 292.87 eV in r²SCAN)", "eV": {"r²SCAN": -0.91, "HSE06": -0.83, "PBEsol": -1.02}, "initial-state_part_in_r²SCAN_eV": 0.04, "final-state_part_in_r²SCAN_eV": -0.95}], "in_r²SCAN": {"bader_charge_without_and_with_the_hole_e": [0.84, -0.31], "species'_gain_of_bader_electrons_with_the_hole": 0.19, "range_of_the_like_atoms'_initial-state_shifts_from_this_one_eV": [0.0, 0.1], "correction_for_the_hole's_images_already_included_eV": 2.55}}, {"line": "O 1s", "atom": "O3", "which_is": "O in Hacac (which has no bond to the surface), bonded to H and C", "atoms_like_it_with_itself": 1, "bond_lengths_ang": {"H": [1.03], "C": [1.32]}, "hydrogen_bonds": ["accepted from O, 2.01 Å from the H", "donated to O, 1.50 Å from the H"], "height_over_the_clean_face's_outermost_heavy_atom_ang": 2.8, "binding_energy_eV": {"r²SCAN": 537.99, "HSE06": 537.98, "PBEsol": 537.98}, "shifts": [{"from": "the substrate's own line", "eV": {"r²SCAN": 3.75, "HSE06": 3.82, "PBEsol": 3.64}, "initial-state_part_in_r²SCAN_eV": 3.16, "final-state_part_in_r²SCAN_eV": 0.59}, {"from": "free Hacac's O bonded to H and C", "eV": {"r²SCAN": -0.7, "HSE06": -0.69, "PBEsol": -0.74}, "initial-state_part_in_r²SCAN_eV": 0.19, "final-state_part_in_r²SCAN_eV": -0.89}], "in_r²SCAN": {"bader_charge_without_and_with_the_hole_e": [-1.23, -0.73], "species'_gain_of_bader_electrons_with_the_hole": 0.09, "correction_for_the_hole's_images_already_included_eV": 2.59}}, {"line": "C 1s", "atom": "C4", "which_is": "C in Hacac (which has no bond to the surface), bonded to 3 H and C", "atoms_like_it_with_itself": 2, "bond_lengths_ang": {"H": [1.09, 1.09, 1.1], "C": [1.49]}, "height_over_the_clean_face's_outermost_heavy_atom_ang": 3.0, "binding_energy_eV": {"r²SCAN": 289.8, "HSE06": 289.87, "PBEsol": 289.76}, "shifts": [{"from": "free Hacac's C bonded to 3 H and C (the one at 290.88 eV in r²SCAN, 1.50 Å from its heavy neighbour)", "eV": {"r²SCAN": -1.08, "HSE06": -1.07, "PBEsol": -1.13}, "initial-state_part_in_r²SCAN_eV": -0.2, "final-state_part_in_r²SCAN_eV": -0.88}], "in_r²SCAN": {"bader_charge_without_and_with_the_hole_e": [-0.06, -1.14], "species'_gain_of_bader_electrons_with_the_hole": 0.07, "range_of_the_like_atoms'_initial-state_shifts_from_this_one_eV": [0.0, 0.27], "correction_for_the_hole's_images_already_included_eV": 2.61}}, {"line": "C 1s", "atom": "C5", "which_is": "C in Hacac (which has no bond to the surface), bonded to H and 2 C", "atoms_like_it_with_itself": 1, "bond_lengths_ang": {"H": [1.08], "C": [1.37, 1.43]}, "height_over_the_clean_face's_outermost_heavy_atom_ang": 3.1, "binding_energy_eV": {"r²SCAN": 289.34, "HSE06": 289.38, "PBEsol": 289.39}, "shifts": [{"from": "free Hacac's C bonded to H and 2 C", "eV": {"r²SCAN": -0.8, "HSE06": -0.78, "PBEsol": -0.85}, "initial-state_part_in_r²SCAN_eV": 0.06, "final-state_part_in_r²SCAN_eV": -0.86}], "in_r²SCAN": {"bader_charge_without_and_with_the_hole_e": [0.11, -1.26], "species'_gain_of_bader_electrons_with_the_hole": 0.09, "correction_for_the_hole's_images_already_included_eV": 2.61}}], "agreement_of_the_functionals": {"shifts_whose_sign_they_agree_on": 7, "shifts_whose_sign_they_disagree_on": 0, "their_mean_span": "0.11 eV, or 7% of the shifts' mean size"}, "clean_face's_top_atoms'_binding_energies_in_r²SCAN_eV": ["O bonded to H and 2 Al, 0.0 Å deep: 535.89", "O bonded to 4 Al, 2.2 Å deep: 534.48"], "structure": {"about": "In Å, with z along the outward normal. The atoms with lines are numbered, and the rest of the species and the slab's nearest atoms follow.", "cell_ang": [[12.576, 0.0, 0.0], [-6.288, 10.891, 0.0], [0.0, 0.0, 21.0]], "atoms": ["O1 0.00 0.00 0.00", "C2 0.72 -1.02 0.20", "O3 2.01 1.42 0.09", "C4 0.07 -2.36 0.24", "C5 2.13 -0.90 0.37", "C 2.73 0.34 0.28", "C 4.19 0.57 0.34", "H -0.20 -2.63 -0.79", "H -0.85 -2.30 0.82", "H 0.72 -3.13 0.65", "H 2.73 -1.77 0.55", "H 4.42 1.29 1.13", "H 4.74 -0.35 0.51", "H 4.50 1.02 -0.61", "H 1.04 1.08 0.04", "H 2.06 1.66 -1.90", "H -0.47 0.53 -1.89", "H 0.64 -4.27 -1.99", "H -1.58 -1.29 -1.90", "O 4.48 1.85 -2.75", "O 0.18 -3.93 -2.75", "H 4.18 -1.12 -1.96", "O 0.89 -1.27 -2.76", "O -1.68 -1.69 -2.77", "H 6.61 0.09 -1.91", "H 5.23 2.47 -2.74", "H 2.97 -2.94 -1.91", "H -1.96 -3.76 -2.71", "O 1.93 1.41 -2.82", "O 3.76 -0.80 -2.77", "O -0.75 0.75 -2.78", "H 1.62 -0.63 -2.73", "Al 4.88 0.33 -3.66", "O 6.42 -0.15 -2.81", "H 3.18 3.59 -1.92", "Al 1.29 -2.78 -3.66"]}, "run_times": ["the ground state of a slab in VASP, in PBEsol and then r²SCAN and then HSE06, with its answer to a field (169 atoms): 1,372 s on 16 vCPUs (AMD EPYC).", "a core hole of a slab in VASP, in PBEsol and then r²SCAN and then HSE06, 5 runs (169 atoms): 854 to 1,708 s each on 16 vCPUs (AMD EPYC, Intel Xeon).", "a core hole of a slab in VASP, in r²SCAN and then HSE06 (169 atoms): 1,941 s on 16 vCPUs (AMD EPYC)."]}